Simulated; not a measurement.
{"formula": "NaHAt", "space_group": "P-1", "property": "electric field gradients and quadrupole couplings", "method": {"name": "r²SCAN+rVV10", "program": "dft", "known_error": "In our tests on 74 crystals, 83 quadrupole couplings of various elements lay typically 10% from the measured ones, and within 25% four times in five, though small ones can be far off."}, "notes": ["The gradients are for atoms at rest. Vzz is the tensor's principal value of largest size. A coupling is the size of eQVzz/h, for the isotope's tabulated quadrupole moment Q (Stone, IAEA, INDC(NDS)-0833, 2021).", "Spin–orbit coupling is left out, which can move the gradients at and beside At. In our tests it moved some heavy elements' by next to nothing, and Bi's in Bi₂Se₃ by over half.", "We haven't compared a gradient at At with measurement, so the known error doesn't cover it.", "Our tests had no ²H.", "The remaining notes are on the crystal's structure and ground state.", "Nearly all the compounds of At from which the hull is built are copies of like elements' compounds, so a missing competing phase is likelier than usual.", "Spin–orbit coupling, left out unless a result names it, is strong in At. In our r²SCAN tests it raised four astatides' formation energies by 0.2 eV per At atom, lowered KAtF₄'s by as much, and narrowed the astatides' gaps by up to 0.9 eV.", "The gap in r²SCAN+rVV10 is typically 20 to 30% too narrow, by our tests.", "With spin–orbit coupling a gap in r²SCAN+rVV10 is usually too narrow, so it needn't be nearer the real one than the gap without."], "structure": {"cell": {"a": 5.326, "b": 5.673, "c": 6.608, "alpha": 88.06, "beta": 89.66, "gamma": 62.95}, "sites": [["Na", "2i", 0.1585, 0.1902, 0.245], ["H", "2i", 0.4768, 0.5574, 0.0339], ["At", "2i", 0.1661, 0.172, 0.744]], "relaxed_in": "r²SCAN+rVV10", "starting_structure": "a guess, made by putting other elements into another crystal's structure, with its cell estimated from like compounds, by learned potentials and a fit to DFT's volumes"}, "values": {"sites": {"Na": {"Vzz_1e21_V_per_m2": 0.16, "asymmetry": 0.52, "Vzz_axis": "at 29° to its shortest bond (to At)", "isotope": "23Na", "quadrupole_coupling_size_MHz": 0.402, "highest_NQR_line_MHz": 0.21}, "H": {"Vzz_1e21_V_per_m2": 3.18, "asymmetry": 0.0, "isotope": "2H", "quadrupole_coupling_size_MHz": 0.22, "highest_NQR_line_MHz": 0.165}, "At": {"Vzz_1e21_V_per_m2": 3.41, "asymmetry": 0.74}}}, "ground_state": {"method": "r²SCAN+rVV10", "program": "dft", "energy_above_hull_meV_per_atom": 52, "magnetic_order": "none"}, "run_times": {"this_property": ["r²SCAN+rVV10 single point with electric field gradients (6 atoms, 252 k-points): 9 s on 16 vCPUs (Intel Xeon)."]}}